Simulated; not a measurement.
{"material": "amorphous In₅₇Ga₃₃Al₁₀ oxide", "nominal_atomic_percent": {"Al": 4.0, "Ga": 13.2, "In": 22.8, "O": 60.0}, "how_its_cells_were_made": "The learned potential PET-MAD-S 1.6 cooled 6 melts of about 100 atoms (starting temperature 3100 to 3400 K) at 68 to 75 K/ps, with its pressure corrected to DFT's, to 45% of their starting temperature, and then to 300 K in a few ps. VASP, in r²SCAN+rVV10 without spin, then relaxed each glass's atoms and volume at 0 K. Springs kept the hot anions from pairing. So fast a quench leaves more disorder than a real glass has, and the composition may really crystallise or unmix.", "cells": 6, "density": {"method": "The volume that VASP's r²SCAN+rVV10 gave after the learned potential's quench.", "known_error": "It was 4% from the measured density (root mean square) in 45 oxide glasses and dense films.", "g_per_cm3": 6.05}, "thermal_conductivity": {"method": "Calculated by the harmonic theory of Allen and Feldman, in r²SCAN+rVV10 without spin, by our plane-wave PAW DFT code. That relaxed each cell's atoms again at its volume, to 0.003 eV/Å, and found its force constants by perturbation theory, at 500 eV and Γ. They were interpolated to 4×4×4 wavevectors, with the long-ranged forces of the Born charges. A mode's diffusivity sums its couplings to the others by the heat flux, and we gave that sum's delta function a Gaussian's standard deviation of 1 to 1.1 meV, which is four spacings of the lower half of the modes. The modes have Bose–Einstein statistics, and the structure is frozen at every temperature. Anharmonicity, the long free paths of sound waves, any electrons' heat and a film's interfaces are left out.", "known_error": "It usually reads low, and it failed its check on films. For about 55 bulk oxide glasses at room temperature, it gave a median 0.8 of the measured value, and 0.65 to 1.1 for eight in ten. About a quarter of those were measured as diffusivities, which we multiplied by our own heat capacities. For 19 oxide and nitride films the median was 0.8 too, but that range was 0.5 to 1.6, and it predicted the changes between one laboratory's films no better than assuming none. In–Zn and In–Ga–Zn oxides read 0.45 to 0.75, and no oxide of Hf or Zr could be checked. Other temperatures are nearly unchecked, and the cold values can be much lower still, as Si₃N₄'s was at 100 K.", "numerical_tests": "In tests on three to fourteen oxide cells each, other k-points, a higher cutoff or HSE06 moved the value at 300 K by under 2%. Twice the atoms moved Al₂O₃'s by 2%, and SiO₂'s by −1 ± 8%. VASP's force constants, with our own sum, agreed within 3% in two cells.", "at_300_k_w_per_m_k": 0.783, "its_standard_error_over_the_cells": 0.01, "by_cell_at_300_k_w_per_m_k": {"1": 0.762, "2": 0.755, "3": 0.82, "4": 0.797, "5": 0.753, "6": 0.812}, "thermal_diffusivity_at_300_k_mm2_per_s": 0.314, "by_temperature_w_per_m_k": {"100 K": 0.435, "150 K": 0.574, "200 K": 0.67, "250 K": 0.736, "300 K": 0.783, "400 K": 0.84, "500 K": 0.872, "600 K": 0.89}}, "minimum_thermal_conductivity": {"method": "Cahill and Pohl's formula, for comparison, with the speeds of sound from Voigt's averages of VASP's r²SCAN+rVV10 elastic constants. For those a learned potential proposed how the ions follow a strain.", "known_error": "For about 75 oxides and nitrides, the value at 300 K was a median 1.0 times the measured one, and 0.7 to 1.6 for eight in ten. Such cells' Young's moduli average about a fifth under the measured ones, so the speeds are probably a tenth low.", "longitudinal_and_transverse_speeds_km_per_s": [5.1, 2.63], "at_300_k_w_per_m_k": 0.95, "at_high_temperature_w_per_m_k": 1.1}, "thermodynamics": {"method": "Our harmonic sums over the same r²SCAN+rVV10 modes of our DFT code, at constant volume.", "known_error": "They weren't checked against measurements. They leave out anharmonicity, expansion, the glass transition and the configurational entropy.", "heat_capacity_j_per_g_k": {"100 K": 0.179, "150 K": 0.262, "200 K": 0.328, "250 K": 0.377, "300 K": 0.413, "400 K": 0.459, "500 K": 0.485, "600 K": 0.5}, "vibrational_entropy_at_300_k_j_per_k_and_mole_of_atoms": 20.6, "zero_point_energy_mev_per_atom": 66.6}, "vibrations": {"method": "Our sums over the same harmonic r²SCAN+rVV10 modes and Allen–Feldman diffusivities of our DFT code, with the cells pooled. A participation ratio is 1 where all atoms share a mode's energy equally.", "known_error": "They weren't checked against measurements. In four cells of various glasses, VASP's wavenumbers agreed within about 5 cm⁻¹ (root mean square). So small a cell describes the lowest band poorly, and overstates a localised mode's participation ratio.", "columns": ["per cent of the modes", "their mean diffusivity in mm²/s", "per cent of the conductivity at 300 K", "their mean participation ratio at Γ", "per cent of the infrared intensity at Γ, by the Born charges of every cell"], "by_wavenumber_per_cm": {"0 to 50": [1.7, 0.886, 6.1, 0.18, 0.2], "50 to 100": [8.2, 0.49, 16.7, 0.27, 1.3], "100 to 150": [11.1, 0.42, 18.9, 0.32, 1.9], "150 to 200": [9.7, 0.368, 14.1, 0.37, 4.0], "200 to 250": [8.6, 0.294, 9.6, 0.39, 5.6], "250 to 300": [7.4, 0.233, 6.2, 0.37, 6.5], "300 to 350": [6.6, 0.214, 4.8, 0.32, 7.1], "350 to 400": [6.2, 0.222, 4.4, 0.29, 9.9], "400 to 450": [5.9, 0.239, 4.2, 0.28, 11.7], "450 to 500": [5.7, 0.246, 3.9, 0.26, 13.7], "500 to 550": [5.8, 0.237, 3.5, 0.25, 10.5], "550 to 600": [6.0, 0.217, 3.0, 0.23, 8.1], "600 to 650": [5.1, 0.185, 2.0, 0.2, 5.5], "650 to 700": [5.0, 0.148, 1.4, 0.15, 5.3], "700 to 750": [3.7, 0.129, 0.8, 0.11, 3.9], "750 to 800": [1.9, 0.073, 0.2, 0.07, 2.4], "800 to 850": [1.0, 0.052, 0.1, 0.04, 1.8], "850 to 900": [0.3, 0.019, 0.0, 0.02, 0.5], "900 to 950": [0.1, 0.014, 0.0, 0.02, 0.2]}}, "dielectric_response": {"method": "Perturbation theory in r²SCAN+rVV10 by our DFT code, on a shifted 2×2×2 mesh, with the ions' part from the harmonic modes at Γ. One soft mode can dominate that part in a cell, so these are medians over every cell.", "known_error": "These weren't themselves checked against measurements. In 356 oxide cells both constants were a median 2% above those of a method in VASP, whose static constant erred by about 25% against measured oxides. That one was 1.6 to 1.8 times too high for five of nine films with much La or Zr, and only 0.4 to 0.6 of the four highest measured constants, those of Nb₂O₅, SrTa₂O₆, LaLuO₃ and a bismuth borate.", "electronic_dielectric_constant": 4.03, "static_dielectric_constant": 13.8, "mean_born_charges_e": {"Al": 2.84, "Ga": 2.93, "In": 3.25, "O": -2.06}}, "run_times": ["r²SCAN+rVV10 relaxation, perturbation theory with a field and Allen–Feldman sums in our DFT code, 6 runs (100 atoms): 553 to 692 s each on 16 vCPUs (AMD EPYC)."]}